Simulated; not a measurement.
{"formula": "YInO3", "space_group": "R-3c", "property": "refractive index and optical absorption", "method": {"name": "r²SCAN by independent particles, moved to HSE06's gap, without excitons, local fields, phonons or spin–orbit coupling", "program": "dft", "known_error": "In our tests on 54 crystals with direct gaps over 1.2 eV, it missed the refractive index measured below the gap by 3% on average, while Abbe numbers were about a quarter too high, and absorption near the edge was often only half the measured."}, "notes": ["The remaining notes are on the crystal's structure and ground state.", "The gap in r²SCAN is typically 20 to 30% too narrow, by our tests."], "caution": "The crystal's structure or ground state is in some doubt; see the notes after the results.", "structure": {"cell": {"a": 5.765, "c": 13.781}, "sites": [["Y", "6a", 0, 0, 0.25], ["In", "6b", 0, 0, 0], ["O", "18e", 0.3769, 0, 0.25]], "relaxed_in": "r²SCAN", "starting_structure": "a guess, made by putting other elements into a known structure and scaling its cell"}, "values": {"refractive_index_at_long_wavelengths": 1.99, "electronic_permittivity": 3.95, "refractive_index_at_589_nm": 2.03, "refractive_index_at_589_nm_by_polarisation": {"across c": 2.06, "along c": 1.96}, "birefringence_at_long_wavelengths": 0.104, "birefringence_at_589_nm": 0.105, "abbe_number": 36, "onset_of_direct_absorption_at_1_per_μm_eV": 4.62, "onset_above_band_gap_eV": 0.32, "onset_of_direct_absorption_at_10_per_μm_eV": 5.58, "direct_absorption_at_589_nm_per_μm": 0, "efficiency_of_an_ideal_solar_cell_0.5_μm_thick_by_direct_absorption_percent": 0.0}, "ground_state": {"method": "r²SCAN", "program": "dft", "energy_above_hull_meV_per_atom": 161, "magnetic_order": "none"}, "notes_on_the_results": {"notes": ["Every transition is moved up by 0.84 eV, which makes the least direct gap 4.37 eV, as in HSE06. The band gap in HSE06 is 4.30 eV, and without phonons nothing is absorbed between the two.", "The transition across r²SCAN's least direct gap, at Γ, is forbidden or nearly so: its Kane energy 2|p|²/m is under 0.01 eV. The first transition at that point whose mean Kane energy is 1 eV or more lies 0.22 eV higher.", "Some polarisation reaches 1 per μm at 4.58 eV, and at 5.22 eV all of them do, a spread of 0.64 eV. By axis, it is first reached at 5.22 eV across c and 4.58 eV along c.", "Up to 11 eV, the mean ε₂, smoothed, has a peak of 6.6 at 8.0 eV.", "The onsets share the error of HSE06's gap. In our tests on crystals other than halides to which it gave 4 to 6 eV, HSE06 missed 14 measured band gaps by 0.4 eV on average, nearly always too narrow, and 28 edges of absorption by as much, either way.", "The remaining notes are on the crystal's structure and ground state.", "Another structure of this formula, a measured one (COD 4031663) in space group P6_3cm, lies 157 meV per atom below the crystal."]}, "run_times": {"this_property": ["HSE06 single point with band energies (10 atoms, 50 k-points, bands at 2 k-points): 13 s on 16 vCPUs (AMD EPYC).", "r²SCAN single point with independent-particle optics, 2 runs (10 atoms, 5×5×5 k-mesh): 8 s (1 k-point for the optics, 28 empty bands) and 2.2 min (40 empty bands) on 4 vCPUs (AMD EPYC).", "Together these used 13 vCPU-minutes."]}}